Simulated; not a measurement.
{"title": "The resistivity that dilute S adds to CuAl2", "method": "Plane-wave PAW DFT in our DFT code, at 570 eV with a Fermi–Dirac smearing of 0.1 eV. In a small cell of 96 sites, r²SCAN relaxed each defect from one or more shaken starts with no symmetry, and the lowest end was searched for lower electronic and magnetic states in each functional but LAK, which is run without spin, and only where r²SCAN finds no moment. A moment that gains under 0.01 eV is dropped. That form, and up to two within 0.2 eV of it, were then relaxed with their symmetry held in a large cell of 192 sites at the crystal's own lattice, which chose between them. The resistivity is that of a lone defect in the infinite metal, to all orders in the large cell's self-consistent potential (on 3×3×3 k-points), and is averaged over its equivalent sites and orientations. One at.% is one defect for each 100 of the crystal's atoms. At the Cu site, a separate search in that small cell began with the guest in holes beside the empty site, or in the place of an unlike neighbour that had moved onto it. A few of its lowest new ends were further starts, and were ranked in the large cell too. One is taken if it's lower by about 0.02 eV or more. At the Cu site, a lower form of another sort, with the guest well off that site or a host atom off its own, is given separately, as a pair. Its gain is from the final runs, while the energies of the next lowest ends are the relaxations', so the two can differ. PBEsol, RPBE and LAK take the same structure, scaled to their own volume of the crystal. It's the cold, dilute limit, with no phonons, clusters or Kondo effect, and with no spin–orbit coupling unless that is named.", "our tests": "In our r²SCAN tests on about ten symmetric defects in six good metals, a denser mesh or a smearing of 0.04 eV changed the resistivity by at most 2%, and a cell of half the size by at most 4% (or 5% for one very weak scatterer). On 28 impurities' places, about twice as many fresh starts of the same kinds found nothing lower by more than about 0.01 eV, but other kinds of start often did. The functionals' spread is no bound on the error. Every guest between the sites also had a separate search, which began with it in a host atom's place. That found a lower form for about one in twelve, all in compounds, and their records give that form or tell of it. About half of all the guests between the sites also had a wider search in VASP, which led to a form lower than ours for about 4% of them, so some of the rest probably have one too. Where H, B, C, N, O, F, P, S, Cl or Ar stands for a host atom, it was also searched from farther off that site. That found a lower form or pair at about one site in five, as their records say. Other guests had that search only in a few roomy hosts. About 600 of the searched sites also had a wider search in VASP, which led to a still lower form or pair at about 4% of them, so some of the rest probably have one too.", "lab check": "This method passed its lab check on elemental metals. The main method differed from the measured residual resistivities of 67 solutes and vacancies, in 12 elemental metals, by 30% on average, where our limit for passing is 35%. The 6 vacancies were off by a factor of 1.6 on average (5 too high), and the 12 solutes in cobalt by a factor of 1.6 on average (11 too low). The worst was a magnetic solute, too low by a factor of 4.9 in r²SCAN, but within a quarter in three other functionals. The main method differed from 6 less certain values, among them Ru's only two, by a factor of 2.3 on average. We found no measurement for Rh, Ir or a compound.", "host": {"formula": "CuAl2", "structure": "θ phase", "space group": "I4/mcm (140)", "a, b and c in r²SCAN, Å": [6.001, 6.001, 4.8]}, "defects": [{"defect": "S between the sites", "the added resistivity in the dilute limit, in µΩ·cm per at.%, as a mean over directions": {"r²SCAN": 13.2, "PBEsol": 12.2, "RPBE": 11.7, "LAK": 13.4}, "the methods' range, as % of their mean": 13, "that resistivity along each axis, in r²SCAN": {"a": 13.6, "c": 12.4}, "that resistivity from the small cell, in r²SCAN": {"relaxed": 13.1}, "the relaxed defect, in r²SCAN": {"nearest atoms' distances from it, Å (and those of their sites in the perfect crystal)": ["4 Al at 2.28 (1.81)"], "largest move of a host atom, Å": 0.53, "swelling of the crystal at a fixed number of sites, Å³, from the stress": 25.5}, "search": {"starts": 4, "of which ended in this form": 4}}, {"defect": "S on the Cu site", "the added resistivity in the dilute limit, in µΩ·cm per at.%, as a mean over directions": {"r²SCAN": 11.5, "PBEsol": 10.2, "RPBE": 9.8, "LAK": 11.9}, "the methods' range, as % of their mean": 19, "that resistivity along each axis, in r²SCAN": {"a": 12.7, "c": 9.1}, "that resistivity from the small cell, in r²SCAN": {"relaxed": 11.4, "with the host's atoms left on their sites": 12.3}, "the relaxed defect, in r²SCAN": {"nearest atoms' distances from it, Å (and those of their sites in the perfect crystal)": ["2 Al at 2.39 (2.12)", "2 Cu at 2.42 (2.47)", "2 Al at 2.57 (2.40)", "2 Al at 2.95 (2.83)"], "largest move of a host atom, Å": 0.29, "distance from the site's middle, Å": 0.58, "swelling of the crystal at a fixed number of sites, Å³, from the stress": 10.4}, "search": {"starts": 2, "of which ended in this form": 2}, "doubts": ["Some of these results are doubtful; see the notes after them."], "notes_on_the_results": {"doubts": ["In r²SCAN it's only metastable, since the same atoms are 0.62 eV lower as a pair: S at a vacancy of Al, near Al on the Cu site."]}}, {"defect": "S bound to a vacancy on the Al site", "the added resistivity in the dilute limit, in µΩ·cm per at.%, as a mean over directions": {"r²SCAN": 11.7, "PBEsol": 10.5, "RPBE": 10.3, "LAK": 12.2}, "the methods' range, as % of their mean": 17, "that resistivity along each axis, in r²SCAN": {"a": 11.9, "c": 11.4}, "that resistivity from the small cell, in r²SCAN": {"relaxed": 11.7, "with the host's atoms left on their sites": 12.2}, "the relaxed defect, in r²SCAN": {"nearest atoms' distances from it, Å (and those of their sites in the perfect crystal)": ["2 Al at 2.37 (2.12)", "1 Al at 2.42 (2.33)", "2 Cu at 2.51 (2.53)", "1 Al at 2.78 (2.56)"], "largest move of a host atom, Å": 0.28, "distance from the site's middle, Å": 1.12, "swelling of the crystal at a fixed number of sites, Å³, from the stress": 7.0}, "search": {"starts": 2, "of which ended in this form": 2}}], "lower pairs": [{"defect": "S at a vacancy of Al, near Al on the Cu site", "the added resistivity in the dilute limit, in µΩ·cm per at.%, as a mean over directions": {"r²SCAN": 13.5, "PBEsol": 12.2, "RPBE": 11.8, "LAK": 13.9}, "the methods' range, as % of their mean": 16, "its energy less that of S on the Cu site, which has the same atoms, eV": {"r²SCAN": -0.62, "PBEsol": -0.27, "RPBE": -0.4}, "that resistivity along each axis, in r²SCAN": {"a": 13.9, "c": 12.7}, "that resistivity from the small cell, in r²SCAN": {"relaxed": 13.5}, "the relaxed defect, in r²SCAN": {"nearest atoms' distances from it, Å (and those of their sites in the perfect crystal)": ["1 Al at 2.34 (2.03)", "1 Al at 2.40 (2.15)", "1 Al at 2.40 (2.27)", "1 Al at 2.48 (1.17)", "1 Cu at 2.49 (2.49)"], "largest move of a host atom, Å": 2.37, "distance from the site's middle, Å": 2.64, "its distance from the nearest site, which is Al's, Å": 1.17, "host atoms that moved over 1 Å": ["Al by 2.37 Å, to 0.19 Å from the nearest site, which is Cu's"], "swelling of the crystal at a fixed number of sites, Å³, from the stress": 14.1}, "search": {"starts": 4, "of which ended in this form": 1, "next lowest ends, in r²SCAN": [{"eV higher, in the large cell": 0.08, "nearest atoms": {"Al": 4, "Cu": 2}, "shortest distance, Å": 2.35}, {"eV higher, in the large cell": 0.61, "nearest atoms": {"Al": 6, "Cu": 2}, "shortest distance, Å": 2.39}]}}], "where it sits": {"about": "Each place's energy over the lowest one's, in eV, with any host atom that it replaces returned to the crystal. Vibrations are left out, and this doesn't say how much dissolves. Those of the lower pairs that have a displaced host atom are left out of all this, and can be the lowest near a bound. The energies depend on the host's chemical potentials, and are given at the two outer bounds, where one of its own point defects costs nothing. A compound that forms a second phase first can stop an eV or more short of either. A functional is left out if those defects lack it, or if in it they would form by themselves. A place that is lowest at both bounds is lowest at any composition, and otherwise these don't settle it.", "at the bound that is rich in Cu": {"between the sites": {"r²SCAN": 0.27, "PBEsol": 0.31, "RPBE": 0.15}, "on the Cu site": {"r²SCAN": 1.67, "PBEsol": 1.33, "RPBE": 1.3}, "bound to a vacancy on the Al site": {"r²SCAN": 0.0, "PBEsol": 0.0, "RPBE": 0.0}}, "at the bound that is rich in Al": {"between the sites": {"r²SCAN": 0.0, "PBEsol": 0.0, "RPBE": 0.0}, "on the Cu site": {"r²SCAN": 0.51, "PBEsol": 0.14, "RPBE": 0.4}, "bound to a vacancy on the Al site": {"r²SCAN": 0.17, "PBEsol": 0.14, "RPBE": 0.23}}, "halfway between those": {"between the sites": {"r²SCAN": 0.05, "PBEsol": 0.08, "RPBE": 0.0}, "on the Cu site": {"r²SCAN": 1.0, "PBEsol": 0.67, "RPBE": 0.78}, "bound to a vacancy on the Al site": {"r²SCAN": 0.0, "PBEsol": 0.0, "RPBE": 0.04}}}, "series": ["The resistivity of S between the sites in conductors for wiring", "The resistivity of foreign atoms between the sites of CuAl2", "The resistivity of S in place of an atom in conductors for wiring", "The resistivity of foreign atoms on the Cu site of CuAl2", "The resistivity of foreign atoms on the Al site of CuAl2", "The resistivity of S paired with a vacancy or a displaced atom in conductors for wiring"], "structures, in r²SCAN": {"crystal": {"primitive vectors, Å": [[0.0, 0.0, -4.8004], [3.0007, -3.0007, -2.4002], [-3.0007, -3.0007, 2.4002]], "atoms, Å": ["Cu 0 0 -1.2001", "Cu 0 0 -3.6003", "Al 0.9557 -2.045 -2.4002", "Al -0.9557 -3.9564 -2.4002", "Al -0.9557 -2.045 0", "Al 0.9557 -3.9564 -4.8004"], "supercell, in primitive vectors": [[4, -2, 2], [2, -2, -2], [0, 2, -2]]}, "S between the sites": {"place in the crystal, Å": [0.0, -3.001, 1.2], "nearest atoms, from there": ["S 0 0 0", "Al -1.328 1.328 -1.29", "Al 1.328 1.328 1.29", "Al -1.328 -1.328 1.29", "Al 1.328 -1.328 -1.29", "Cu 0 -3.116 0", "Cu -3.116 0 0", "Cu 0 3.116 0", "Cu 3.116 0 0", "Al -2.138 -2.138 -1.288", "Al -2.138 2.138 1.288", "Al 2.138 2.138 -1.288", "Al 2.138 -2.138 1.288", "Al 0.953 0.953 -3.622", "Al -0.953 -0.953 -3.622", "Al 0.953 -0.953 3.622", "Al -0.953 0.953 3.622", "Cu 0.013 3.019 -2.415", "Cu 0.013 -3.019 2.415", "Cu -0.013 -3.019 -2.415", "Cu -3.019 -0.013 -2.415", "Cu -0.013 3.019 2.415", "Cu 3.019 -0.013 2.415", "Cu 3.019 0.013 -2.415", "Cu -3.019 0.013 2.415"]}, "S on the Cu site": {"place in the crystal, Å": [0.0, 0.0, -1.2], "nearest atoms, from there": ["S 0 0.581 0", "Cu -0.003 -0.023 -2.346", "Cu 0.003 -0.023 2.346", "Al 0.98 -2.148 -1.259", "Al -0.98 -2.148 1.259", "Al 2.109 -1.054 1.268", "Al -2.109 -1.054 -1.268", "Al 2.191 0.957 -1.281", "Al -2.191 0.957 1.281", "Al 0.983 2.298 1.347", "Al -0.983 2.298 -1.347", "Al -3.918 0.951 -1.197", "Al 3.918 0.951 1.197", "Al -2.049 -0.948 3.568", "Al 2.049 -0.948 -3.568", "Al -2.046 0.943 -3.581", "Al 2.046 0.943 3.581", "Al -0.937 2.049 3.582", "Al 0.937 2.049 -3.582", "Al -0.952 -2.058 -3.593", "Al 0.952 -2.058 3.593", "Cu 3.006 3.013 0.008", "Cu -3.006 3.013 -0.008", "Al 3.965 -1.008 -1.197", "Al -3.965 -1.008 1.197"]}, "S bound to a vacancy on the Al site": {"place in the crystal, Å": [0.956, -2.045, -2.4], "nearest atoms, from there": ["S -0.411 -0.411 -0.963", "Cu -0.945 2.032 -1.186", "Cu 2.032 -0.945 -1.186", "Cu -0.999 2.088 1.219", "Cu 2.088 -0.999 1.219", "Al 1.04 1.04 2.328", "Al -1.96 -1.96 0.055", "Al 1.207 1.207 -2.535", "Al -1.901 0.016 2.429", "Al 0.016 -1.901 2.429", "Al 3.002 1.072 0.024", "Al 1.072 3.002 0.024", "Al 0.16 -2.099 -2.524", "Al -2.099 0.16 -2.524", "Al 1.158 -3.076 0.051", "Al -3.076 1.158 0.051", "Cu -0.948 -3.934 1.205", "Cu -3.934 -0.948 1.205", "Cu -0.95 -3.947 -1.198", "Cu -3.947 -0.95 -1.198", "Cu -0.951 2.055 3.607", "Cu 2.055 -0.951 3.607", "Cu -0.947 2.059 -3.623", "Cu 2.059 -0.947 -3.623", "Al 4.088 -1.925 0.01", "Al -1.925 4.088 0.01"]}, "S at a vacancy of Al, near Al on the Cu site": {"place of the site that lost its atom, Å": [0.0, 0.0, -1.2], "nearest atoms, from there": ["Al 0.143 0.1 -0.069", "Cu 0.011 0.023 2.35", "Cu -0.084 -0.062 -2.411", "Al -0.977 -2.077 1.2", "Al -2.111 0.97 1.219", "S 2.571 0.555 -0.232", "Al -2.125 -1.004 -1.225", "Al -0.995 2.121 -1.292", "Al 2.009 -1.142 1.369", "Al 0.914 -2.184 -1.272", "Al 0.85 2.299 1.444", "Al 1.003 1.978 -3.511", "Al -2.038 -0.952 3.579", "Cu 2.99 2.995 0.003", "Cu -3.014 2.996 -0.016", "Al 2.021 -0.945 -3.62", "Cu 3.01 -3.007 0.001", "Al -3.97 0.956 -1.209", "Al 0.953 -3.973 1.207", "Al 0.981 3.968 -1.211", "Al -3.977 -0.974 1.206", "Al -0.97 2.051 3.617", "Cu -3.023 -3.023 0", "Al 2.054 0.965 3.626", "Al -0.982 -2.076 -3.618", "Al -2.08 0.935 -3.629", "Al -1.009 -4.006 -1.208", "Al 4.041 -1.036 -1.257", "Al 4.189 1.156 1.354", "Cu 3.039 3.039 -2.409", "Al 5.133 2.119 -1.26"]}}, "run_times": ["r²SCAN relaxation of the perfect crystal in our DFT code (6 atoms): 16 s on 8 vCPUs (AMD EPYC).", "r²SCAN relaxations from several starts, without symmetry, in our DFT code, 5 runs (96 to 97 atoms): 587 to 1,620 s each on 16 vCPUs (AMD EPYC, Intel Xeon).", "r²SCAN search for lower electronic states in our DFT code, 4 runs (96 to 97 atoms): 271 to 1,254 s each on 16 vCPUs (AMD EPYC, Intel Xeon, Intel Xeon 6975P-C).", "PBEsol stresses of the perfect crystal, for its volume, in our DFT code (6 atoms): 25 s on 8 vCPUs (AMD EPYC).", "PBEsol search for lower electronic states in our DFT code, 4 runs (96 to 97 atoms): 199 to 476 s each on 16 vCPUs (Intel Xeon, Intel Xeon 6975P-C).", "RPBE stresses of the perfect crystal, for its volume, in our DFT code (6 atoms): 25 s on 8 vCPUs (AMD EPYC).", "RPBE search for lower electronic states in our DFT code, 4 runs (96 to 97 atoms): 214 to 347 s each on 16 vCPUs (AMD EPYC, Intel Xeon, Intel Xeon 6975P-C).", "r²SCAN relaxation in our DFT code, 5 runs (192 to 193 atoms): 233 to 783 s each on 16 vCPUs (AMD EPYC, Intel Xeon).", "r²SCAN residual resistivity in our DFT code, 10 runs (96 to 193 atoms): 130 to 482 s each on 16 vCPUs (AMD EPYC, AMD EPYC 9755, Intel Xeon, Intel Xeon 6975P-C).", "PBEsol residual resistivity in our DFT code, 4 runs (192 to 193 atoms): 258 to 402 s each on 16 vCPUs (AMD EPYC, Intel Xeon 6975P-C).", "RPBE residual resistivity in our DFT code, 4 runs (192 to 193 atoms): 348 to 922 s each on 16 vCPUs (Intel Xeon, Intel Xeon 6975P-C).", "LAK stresses of the perfect crystal, for its volume, in our DFT code (6 atoms): 29 s on 8 vCPUs (AMD EPYC).", "LAK residual resistivity in our DFT code, 4 runs (192 to 193 atoms): 200 to 488 s each on 16 vCPUs (AMD EPYC, Intel Xeon 6975P-C).", "r²SCAN single point on the perfect supercell in our DFT code, 2 runs (96 to 192 atoms): 13 to 20 s each on 16 vCPUs (AMD EPYC).", "PBEsol single point on the perfect supercell in our DFT code (192 atoms): 22 s on 16 vCPUs (AMD EPYC).", "RPBE single point on the perfect supercell in our DFT code (192 atoms): 16 s on 16 vCPUs (AMD EPYC).", "r²SCAN stresses of the perfect crystal, for its volume, in our DFT code (6 atoms): 40 s on 8 vCPUs (AMD EPYC)."]}